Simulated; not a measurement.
{"material": "In(101) on BP(110) (zinc blende structure)", "family": "metal films on covalent crystals", "design": {"metal": "In(101)", "substrate": "BP(110)"}, "interface": "In(101) on BP(110) (zinc blende structure)", "metal_structure": "body-centred tetragonal", "model": "A clean film on a clean face, at 0 K. It is strained to a common cell with at least six of its atoms to a layer, and never to a smaller one or a multiple of that, even where the two lattices match, so it usually meets the face at many different sites. The work of adhesion is the work to part them, or twice the metal's surface energy if that is less. The contact angle follows from it by the Young–Dupré equation.", "method": "r²SCAN+rVV10 with PAW at 450 eV, in the DFT code. The learned potential PET-MAD searched for the face's reconstruction and the film's placing, and DFT relaxed the lowest that it found, with the ceramic's lower half held and the film's outer layers rigid. There is no dipole correction. Each material's crystal and surface energy, and an insulator's band edges, were calculated once beforehand, and aren't among this design's timed runs.", "check_against_measurements": {"summary": "This method failed its check. The work of adhesion was compared with published wetting, mostly read at second hand. Nearly all is of liquid drops, whose works were divided by 0.78, the median ratio of the liquids' measured tensions to the calculated surface energies. On 27 pairs, changes were 0.65 J/m² off, where 0.45 was allowed and predicting none gives 0.61, and the values were 0.7 J/m² too high on average, perhaps because the measured faces were oxidised. Changes of metal on one crystal were 0.44 off, against 0.70, and changes of crystal 0.92, against 0.36. The angle was not scored, and the height and the barrier are unchecked. Only six of the listed crystals were compared, and no film of Sb, Bi or a compound.", "properties": {}}, "caution": "Some of these results are doubtful; see the notes after them.", "work_of_adhesion_J_per_m2": 1.03, "work_to_part_J_per_m2": 1.35, "work_to_part_before_sides_relax_J_per_m2": 2.49, "work_to_part_by_PET_MAD_J_per_m2": 1.09, "given_back_as_sides_relax_J_per_m2": {"film": 0.42, "ceramic": 0.71}, "contact_angle_degrees": 0, "metal_surface_energy_J_per_m2": 0.52, "ceramic_surface_energy_mean_of_both_faces_J_per_m2": 2.31, "first_layer_above_highest_ceramic_atom_angstrom": 2.44, "first_layer_to_nearest_ceramic_atom": {"In–B": {"least_angstrom": 2.33, "mean_angstrom": 3.09, "film_atoms": 11, "film_atoms_near_the_least": 7, "near_means_within_angstrom": 0.35}, "In–P": {"least_angstrom": 2.66, "mean_angstrom": 3.14, "film_atoms": 11, "film_atoms_near_the_least": 6, "near_means_within_angstrom": 0.35}}, "in_the_top_angstrom_of_a_cell_of_the_bare_face": "1 P and 1 B", "area_angstrom2": 101.6, "film_principal_strains": [-0.0064, -0.0217], "angle_as_laid_between_film_shortest_in_plane_bond_and_face_shortest_repeat_degrees": 23.0, "k_mesh": [5, 2, 1], "electron_barrier_with_HSE06_edges_eV": 1.45, "ceramic_HSE06_gap_on_its_mesh_eV": 1.99, "barrier_range_over_the_middle_atoms_eV": 0.21, "barrier_definition": "The bulk's HSE06 conduction edge, lined up on the electrostatic potential at the slab's middle atoms, less the slab's r²SCAN+rVV10 Fermi level. The range is the span of those atoms' line-ups. That span is between single sites of a thin, relaxed slab, and isn't the mean's error. In 173 test designs the innermost atoms alone moved the mean by at most about 0.25 eV.", "bulk_HSE06_and_r2SCAN_edges_seconds_on_16_CPUs": 7, "structure_relaxed_by_PET_MAD": {"cell_angstrom": [[3.203, 4.53, 0.0], [-16.016, 9.06, 0.0], [0.0, 0.0, 30.411]], "elements": ["B", "B", "B", "B", "B", "B", "B", "P", "P", "P", "P", "P", "P", "P", "B", "B", "B", "B", "B", "B", "B", "P", "P", "P", "P", "P", "P", "P", "B", "B", "B", "B", "B", "B", "B", "P", "P", "P", "P", "P", "P", "P", "B", "B", "B", "B", "B", "B", "B", "P", "P", "P", "P", "P", "P", "P", "B", "B", "B", "B", "B", "B", "B", "P", "P", "P", "P", "P", "P", "P", "B", "B", "B", "B", "B", "B", "B", "P", "P", "P", "P", "P", "P", "P", "In", "In", "In", "In", "In", "In", "In", "In", "In", "In", "In", "In", "In", "In", "In", "In", "In", "In", "In", "In", "In", "In", "In", "In", "In", "In", "In", "In", "In", "In", "In", "In", "In", "In", "In", "In", "In", "In", "In", "In", "In", "In", "In", "In"], "positions_angstrom": [[-11.211, 11.075, 5.973], [-11.211, 6.545, 5.973], [-4.804, 6.545, 5.973], [-8.008, 6.545, 5.973], [-1.601, 6.545, 5.973], [-14.414, 11.075, 5.973], [-1.601, 2.015, 5.973], [-12.812, 10.131, 5.5], [-9.609, 10.131, 5.5], [-6.406, 5.601, 5.5], [-9.609, 5.601, 5.5], [-3.203, 5.601, 5.5], [0.0, 1.071, 5.5], [0.0, 5.601, 5.5], [-12.813, 9.059, 7.23], [-9.61, 9.059, 7.23], [-6.406, 4.529, 7.23], [-6.406, 9.059, 7.23], [-3.203, 4.529, 7.23], [-12.813, 13.589, 7.23], [0.0, 4.529, 7.23], [-11.211, 12.486, 7.231], [-11.211, 7.956, 7.231], [-4.805, 7.956, 7.231], [-8.008, 7.956, 7.231], [-4.805, 3.426, 7.231], [1.602, 3.426, 7.231], [-1.601, 3.426, 7.231], [-11.211, 11.325, 8.842], [-11.211, 6.795, 8.842], [-4.805, 6.795, 8.842], [-8.008, 6.795, 8.842], [-1.602, 6.795, 8.842], [1.602, 2.265, 8.842], [-1.602, 2.265, 8.842], [-12.813, 10.192, 8.842], [-9.61, 10.192, 8.842], [-6.406, 5.662, 8.842], [-9.61, 5.662, 8.842], [-3.203, 5.662, 8.842], [0.0, 1.132, 8.842], [-0.0, 5.662, 8.842], [-12.811, 9.056, 10.434], [-9.607, 9.066, 10.44], [-6.406, 4.534, 10.453], [-6.401, 9.068, 10.444], [-3.209, 4.53, 10.461], [-0.0, -0.008, 10.436], [-0.006, 4.53, 10.466], [-11.212, 12.456, 10.439], [-11.21, 7.935, 10.436], [-4.802, 7.925, 10.456], [-8.005, 7.937, 10.447], [-4.808, 3.386, 10.468], [1.599, 3.394, 10.444], [-1.608, 3.39, 10.455], [-11.214, 11.319, 12.034], [-11.217, 6.813, 12.034], [-4.812, 6.805, 12.078], [-8.015, 6.812, 12.058], [-1.608, 6.788, 12.094], [-14.403, 11.298, 12.022], [-1.598, 2.24, 12.044], [-12.804, 10.179, 12.046], [-9.607, 10.208, 12.046], [-6.419, 5.672, 12.067], [-9.617, 5.693, 12.039], [-3.213, 5.642, 12.103], [0.009, 1.117, 12.047], [0.001, 5.654, 12.118], [-12.824, 9.014, 13.601], [-9.624, 9.052, 13.595], [-6.417, 4.524, 13.631], [-6.432, 9.078, 13.579], [-3.194, 4.463, 13.685], [-12.808, 13.529, 13.595], [0.016, 4.414, 13.62], [-11.201, 12.432, 13.661], [-11.203, 7.935, 13.665], [-4.841, 7.981, 13.693], [-8.011, 7.974, 13.672], [-4.836, 3.408, 13.72], [1.634, 3.344, 13.645], [-1.589, 3.346, 13.671], [-6.799, 10.609, 15.399], [-8.176, 12.748, 17.234], [-13.529, 15.037, 15.352], [-14.53, 16.078, 17.979], [-18.96, 19.75, 15.304], [-20.933, 21.73, 16.857], [-6.971, 15.099, 15.418], [-10.318, 15.001, 15.376], [-16.079, 13.801, 16.213], [-18.667, 15.141, 15.353], [-20.954, 15.902, 17.871], [-9.44, 10.611, 19.629], [-11.273, 12.123, 17.724], [-12.808, 14.081, 19.531], [-17.83, 15.73, 18.139], [-19.669, 18.424, 19.353], [-6.421, 11.657, 19.551], [-9.431, 14.258, 19.626], [-11.199, 16.253, 17.878], [-12.908, 18.154, 19.695], [-19.622, 13.537, 19.349], [-22.785, 17.572, 19.613], [-8.829, 9.037, 22.212], [-11.45, 11.096, 22.212], [-14.071, 13.155, 22.212], [-16.692, 15.214, 22.212], [-19.312, 17.273, 22.212], [-21.933, 19.332, 22.212], [-8.538, 12.332, 22.212], [-11.159, 14.391, 22.212], [-13.78, 16.45, 22.212], [-16.4, 18.509, 22.212], [-19.021, 20.568, 22.212], [-7.837, 10.72, 24.911], [-10.458, 12.779, 24.911], [-13.078, 14.838, 24.911], [-15.699, 16.898, 24.911], [-18.32, 18.957, 24.911], [-20.941, 21.016, 24.911], [-7.546, 14.015, 24.911], [-13.37, 11.544, 24.911], [-15.99, 13.603, 24.911], [-18.611, 15.662, 24.911], [-21.232, 17.721, 24.911]]}, "structure_relaxed_by_DFT": {"cell_angstrom": [[3.203, 4.53, 0.0], [-16.016, 9.06, 0.0], [0.0, 0.0, 30.411]], "elements": ["B", "B", "B", "B", "B", "B", "B", "P", "P", "P", "P", "P", "P", "P", "B", "B", "B", "B", "B", "B", "B", "P", "P", "P", "P", "P", "P", "P", "B", "B", "B", "B", "B", "B", "B", "P", "P", "P", "P", "P", "P", "P", "B", "B", "B", "B", "B", "B", "B", "P", "P", "P", "P", "P", "P", "P", "B", "B", "B", "B", "B", "B", "B", "P", "P", "P", "P", "P", "P", "P", "B", "B", "B", "B", "B", "B", "B", "P", "P", "P", "P", "P", "P", "P", "In", "In", "In", "In", "In", "In", "In", "In", "In", "In", "In", "In", "In", "In", "In", "In", "In", "In", "In", "In", "In", "In", "In", "In", "In", "In", "In", "In", "In", "In", "In", "In", "In", "In", "In", "In", "In", "In", "In", "In", "In", "In", "In", "In"], "positions_angstrom": [[-11.211, 11.075, 5.973], [-11.211, 6.545, 5.973], [-4.804, 6.545, 5.973], [-8.008, 6.545, 5.973], [-1.601, 6.545, 5.973], [-14.414, 11.075, 5.973], [-1.601, 2.015, 5.973], [-12.812, 10.131, 5.5], [-9.609, 10.131, 5.5], [-6.406, 5.601, 5.5], [-9.609, 5.601, 5.5], [-3.203, 5.601, 5.5], [0.0, 1.071, 5.5], [0.0, 5.601, 5.5], [-12.813, 9.059, 7.23], [-9.61, 9.059, 7.23], [-6.406, 4.529, 7.23], [-6.406, 9.059, 7.23], [-3.203, 4.529, 7.23], [-12.813, 13.589, 7.23], [0.0, 4.529, 7.23], [-11.211, 12.486, 7.231], [-11.211, 7.956, 7.231], [-4.805, 7.956, 7.231], [-8.008, 7.956, 7.231], [-4.805, 3.426, 7.231], [1.602, 3.426, 7.231], [-1.601, 3.426, 7.231], [-11.211, 11.325, 8.842], [-11.211, 6.795, 8.842], [-4.805, 6.795, 8.842], [-8.008, 6.795, 8.842], [-1.602, 6.795, 8.842], [1.602, 2.265, 8.842], [-1.602, 2.265, 8.842], [-12.813, 10.192, 8.842], [-9.61, 10.192, 8.842], [-6.406, 5.662, 8.842], [-9.61, 5.662, 8.842], [-3.203, 5.662, 8.842], [0.0, 1.132, 8.842], [0.0, 5.662, 8.842], [-12.813, 9.056, 10.435], [-9.607, 9.065, 10.439], [-6.407, 4.534, 10.453], [-6.402, 9.068, 10.444], [-3.21, 4.53, 10.464], [-0.0, -0.008, 10.439], [-0.006, 4.529, 10.468], [-11.213, 12.459, 10.436], [-11.212, 7.941, 10.434], [-4.802, 7.928, 10.459], [-8.004, 7.942, 10.45], [-4.808, 3.39, 10.467], [1.598, 3.397, 10.444], [-1.606, 3.394, 10.455], [-11.214, 11.318, 12.022], [-11.218, 6.814, 12.023], [-4.811, 6.807, 12.077], [-8.013, 6.812, 12.053], [-1.61, 6.791, 12.091], [-14.405, 11.3, 12.018], [-1.596, 2.239, 12.039], [-12.804, 10.182, 12.044], [-9.606, 10.212, 12.038], [-6.418, 5.674, 12.062], [-9.616, 5.701, 12.036], [-3.212, 5.64, 12.1], [0.01, 1.114, 12.05], [0.0, 5.659, 12.114], [-12.822, 9.018, 13.61], [-9.624, 9.06, 13.596], [-6.419, 4.528, 13.64], [-6.429, 9.088, 13.581], [-3.197, 4.461, 13.702], [-12.803, 13.53, 13.615], [0.018, 4.41, 13.626], [-11.194, 12.43, 13.648], [-11.2, 7.936, 13.657], [-4.845, 7.98, 13.702], [-8.009, 7.975, 13.678], [-4.842, 3.398, 13.724], [1.638, 3.341, 13.65], [-1.586, 3.338, 13.67], [-6.876, 10.616, 15.37], [-8.207, 12.746, 17.172], [-13.581, 15.025, 15.349], [-14.526, 16.054, 17.979], [-18.938, 19.744, 15.28], [-20.911, 21.779, 16.806], [-7.106, 15.064, 15.382], [-10.441, 14.957, 15.377], [-16.103, 13.804, 16.199], [-18.648, 15.121, 15.336], [-21.015, 15.903, 17.838], [-9.413, 10.634, 19.52], [-11.294, 12.156, 17.657], [-12.791, 14.059, 19.471], [-17.864, 15.804, 18.065], [-19.612, 18.381, 19.304], [-6.361, 11.705, 19.435], [-9.402, 14.256, 19.553], [-11.222, 16.232, 17.866], [-12.906, 18.216, 19.572], [-19.569, 13.562, 19.265], [-22.748, 17.66, 19.571], [-8.828, 9.03, 22.128], [-11.449, 11.089, 22.128], [-14.07, 13.148, 22.128], [-16.691, 15.207, 22.128], [-19.311, 17.266, 22.128], [-21.932, 19.326, 22.128], [-8.537, 12.325, 22.128], [-11.158, 14.384, 22.128], [-13.779, 16.443, 22.128], [-16.399, 18.502, 22.128], [-19.02, 20.561, 22.128], [-7.836, 10.714, 24.827], [-10.457, 12.773, 24.827], [-13.077, 14.832, 24.827], [-15.698, 16.891, 24.827], [-18.319, 18.95, 24.827], [-20.94, 21.009, 24.827], [-7.545, 14.008, 24.827], [-13.369, 11.537, 24.827], [-15.989, 13.596, 24.827], [-18.61, 15.655, 24.827], [-21.231, 17.714, 24.827]]}, "work_of_adhesion_is_capped": "The calculated work to part is larger than the metal's own work of cohesion, so the work of adhesion is the latter. The work to part is the interface's, and a margin of under about 0.1 J/m² doesn't settle which would break first.", "notes_on_the_results": {"warnings": ["The first layer's atoms have moved sideways against one another by 1.2 Å in rms, so that layer has turned or rearranged under the rest of the film, and the results are for that structure. In PET-MAD this placing takes 1.09 J/m² to part, against a median of 1.05 for all 16.", "The first layer has been pulled out of shape. For 2 of its 11 In, the nearest atom of the film's other layers is 4.24 to 4.30 Å away, against 3.22 Å as it was laid. Parting the film just behind that layer wasn't calculated.", "Relaxed from where they part, the two sides would give 1.53 J/m². The work to part is less, since a side lies lower when it's relaxed as it was first made.", "In every placing that PET-MAD tried, some atom left its layer, so this interface is not abrupt."]}, "run_times": ["search of a film's placings with PET-MAD (128 atoms): 108 s on 16 vCPUs (Intel Xeon).", "r²SCAN+rVV10 relaxation of a slab, 5 runs (44 to 128 atoms): 39 to 1,215 s each on 16 vCPUs (AMD EPYC, Intel Xeon).", "r²SCAN+rVV10 levels of a slab (128 atoms): 66 s on 16 vCPUs (AMD EPYC)."]}